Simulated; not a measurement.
{"property": "capture of carriers at a defect's level", "host": "zinc-blende GaAs", "formula": "GaAs", "space_group": "F-43m", "defect": "a vacancy of As", "symbol": "v_As", "level": "(0/-1)", "series": ["Capture at the levels of v_As in zinc-blende GaAs", "Capture at the (0/-1) level of v_As in zinc-blende GaAs, alone and with a neighbouring defect", "Capture at the (0/-1) level of defects on a site of As in zinc-blende GaAs", "Capture at the (0/-1) level of a vacancy on an anion's site, in several hosts"], "method": "Every value is calculated by DFT, and not measured, in our plane-wave PAW DFT code. Each is under its method's name: the screened hybrid HSE06; DD-r²SCAN, which is r²SCAN with a share of 1/ε∞ = 0.086 of unscreened exact exchange; the middle-range hybrid HISS; or plain r²SCAN, whose gap is too narrow. The cell has 216 sites, on r²SCAN's lattice, with one mean-value k-point and smooth cutoffs centred on 300 eV (HSE06 and HISS) and 360 eV (DD-r²SCAN and r²SCAN). The defect's runs and the band edges take large frozen cores for As. Each charge's start came from a search of many sites, shapes and spins in r²SCAN and HSE06, on an earlier build. HSE06 relaxed those starts. To find two states that a downhill path joins, one charge's structure is then given the other charge and relaxed. Each method relaxed both states at those spins, and followed each along the line through the minima, with closed shells kept unpolarised. Lower electronic states were searched for at both minima's structures, and not at the other points. The points take a looser SCF tolerance than the default, which moved a test's energy by under 0.2 meV. Where the carrier leaves its orbital on the defect, the difference of the two curves is extended as a straight line. Levels have Kumagai and Oba's correction (Phys. Rev. B 89, 195205), and count from that method's own band edges. The ions beyond the cell are added, as a second vibration that a point charge displaces, to the relaxation energies, Huang–Rhys factors, light, barriers and cross-sections. Cross-sections follow Alkauskas, Yan and Van de Walle (Phys. Rev. B 90, 075202), on each method's anharmonic curves. All take HSE06's electron–phonon coupling with the bands within 26 meV of the edge, uncorrected for the cell's charge, and a point charge's Sommerfeld factor at HSE06's harmonic mean mass. That analysis is by our own code. There is no spin–orbit coupling, dispersion term, vibrational entropy or narrowing of the gap by vibrations.", "lab_check": {"result": "This kind missed most of the marks that were set before it was compared with measurements. Only its levels passed. The figures are HSE06's, mostly for Si, Ge and GaN, and no gate oxide or silicon nitride was checked.", "levels": "Passed in HSE06 and DD-r²SCAN, and missed in the other two. 55 of 57 were found, and missed by 0.13 eV on average (10% of the gap), and by up to 0.67. DD-r²SCAN's missed by 0.13, HISS's by 0.18 and r²SCAN's by 0.28. Differences within a host missed by 0.14 eV, which is 90% of their mean size, though those over 0.2 eV had the right sign in 93% of pairs. The only three in oxides (Ga₂O₃ and ZnO) were all about 0.4 eV too shallow (34 to 71% of their depth). HSE06's gaps of GaN and AlN are 8% too narrow, and the other hybrids' 5 to 16% too wide. Oxides' gaps may be further off.", "relaxation_energies": "Missed. 20 were too large by 0.17 eV on average (53% of the measured mean), as an offset and not a factor, and the other hybrids' were larger still. In GaN about 0.07 eV of that comes from how the measured ones are defined. Changes within a host were good to 28%, and those over 0.1 eV had the right sign in 96% of pairs. Ten phonon energies were 37% too low, largely as they leave out the ions beyond the cell.", "light": "Missed. All 16 energies were too low, by 0.45 eV on average (17%; DD-r²SCAN's missed by 12% and HISS's by 11%) and by up to 1.3 in ZnO, though changes over 0.2 eV within a host all had the right sign. Ten widths in GaN were within 11% on average, but their order was unreliable.", "cross_sections": "Missed badly. 30 of 44 got a value. The 16 that release under three times their relaxation energy were off by a median factor of 10, and by up to 10⁵. The other 14 were off by a median factor of about 6,000, and by up to 10¹⁰ or more, nearly all too low, as were all 7 at attractive centres.", "barriers": "Missed. The cross-sections' own had a value for only 11, which missed by 0.02 eV on average, or as much as their size. Of the 16 classical barriers on the curves, 8 were under 0.1 eV, and the rest were 0.12 to 2.3 eV. So a high barrier or a small cross-section here doesn't show that the real capture is slow."}, "known_error": "A random sample, of 69 levels of 25 defects, was repeated in HSE06 in a cell about twice as large, at one k-point. In gaps over 2 eV the levels moved by 0.3% of the gap on average, the relaxation energies by 1.5% of their mean and the barriers by 5% of theirs. In narrower gaps those were 1.3%, 7% and 27%, the last mostly in a few cases. Cross-sections typically moved under twofold, but at worst by over 10⁵ (in Ge). By the later, fuller set of those repeats, about one in nine distances between the minima, and one in seven Huang–Rhys factors, moved by 10% or more. Searching 26 crossings in all coordinates changed their barriers by about 20% of their mean, and lowered 5 by over 0.1 eV. In a small cell, VASP's HSE06 repeated 172 sums of the two relaxation energies to 0.3% of their mean in the wider gaps, and to 0.5% in the narrower. In one more it ended in another electronic state, and was 55% higher. A barrier that rests on an extended curve is rough. Searching 61 defects again, with three times the random moves, found a lower state at 7 of their 183 stable charges (4%).", "definitions": "Q is the mass-weighted distance along the straight line from the higher charge's minimum (x = 0) to the lower's (x = 1). A charge's relaxation energy is its energy at the other's structure above its own minimum. Its phonon energy is from the cell's curvature along Q about that minimum, and its Huang–Rhys factor counts the phonons in its relaxation. A barrier on the curves is the least classical energy at which the two states meet, with the carrier at its band's edge. Tunnelling or a crossing off the line can make a real activation energy far lower, and a repulsive centre's field adds to it. Marcus's is (released − λ)²/4λ, for the mean relaxation energy λ, where the two are within twofold. A capture is inverted if it releases more than the final charge's relaxation energy. Light's energies are vertical ones, between the level and that band's edge. They're given where they lie in the gap and both charges keep the carrier on the defect, and don't show that it glows. A width is at half height, for a Gaussian. It takes one vibration along the line for all those in the cell, and so is narrower than they would give wherever soft and stiff ones both take part. A cross-section is for direct capture by many phonons alone, into one final structure, and is the coefficient over √(3kT/m), with the density-of-states mass. It leaves out capture through excited or hydrogen-like states, other vibrations, Auger capture and light, so a real one can be far larger. The carrier is taken to be in its band, though many oxides trap holes by themselves. A host's atom between the sites, with an empty site beside it, has sometimes just swung aside by about 1 Å, with its bonds whole. A small v is a vacancy.", "notes_with_values_in_HSE06_unless_they_name_another_method": ["Some of these results are doubtful; see the notes after them."], "band_gap_eV": {"HSE06": 1.35, "DD-r²SCAN": 1.35, "HISS": 1.72, "r²SCAN": 0.96}, "level_above_valence_band_eV": {"HSE06": 0.65, "DD-r²SCAN": 0.72, "HISS": 0.97, "r²SCAN": 0.48}, "distance_between_the_minima_u½Å": {"HSE06": 10.77, "DD-r²SCAN": 10.89, "HISS": 10.94, "r²SCAN": 10.69}, "longest_move_of_an_atom_Å": {"HSE06": 0.93, "DD-r²SCAN": 0.94, "HISS": 0.95, "r²SCAN": 0.92}, "part_of_each_relaxation_energy_from_ions_beyond_the_cell_eV": 0.01, "states": [{"charge": 0, "net_spin_μB": 1, "structure_in_HSE06": "A 4-fold site of As is empty. Of the host's other atoms, these have drawn together: Ga–Ga from 4.01 to 2.88 Å.", "relaxation_is_a_rough_one_from_an_extended_curve_in": "DD-r²SCAN and r²SCAN", "relaxation_energy_eV": {"HSE06": 0.43, "DD-r²SCAN": 0.49, "HISS": 0.67, "r²SCAN": 0.37}, "phonon_energy_meV": {"HSE06": 9, "DD-r²SCAN": 10, "HISS": 10, "r²SCAN": 9}, "Huang_Rhys_factor": {"HSE06": 47.0, "DD-r²SCAN": 51.0, "HISS": 64.0, "r²SCAN": 40.0}}, {"charge": -1, "net_spin_μB": 0, "structure_in_HSE06": "A 4-fold site of As is empty. Of the host's other atoms, these have drawn together: Ga–Ga from 4.01 to 2.78 Å and Ga–Ga from 4.01 to 2.80 Å.", "relaxation_energy_eV": {"HSE06": 0.7, "DD-r²SCAN": 0.68, "HISS": 0.72, "r²SCAN": 0.64}, "phonon_energy_meV": {"HSE06": 14, "DD-r²SCAN": 14, "HISS": 14, "r²SCAN": 14}, "Huang_Rhys_factor": {"HSE06": 49.0, "DD-r²SCAN": 48.0, "HISS": 49.0, "r²SCAN": 46.0}}], "electron_capture": {"reaction": "v_As(0) + e⁻ → v_As(-1)", "centre": "neutral", "energy_released_eV": {"HSE06": 0.7, "DD-r²SCAN": 0.63, "HISS": 0.74, "r²SCAN": 0.48}, "barrier_on_the_curves_eV": {"HSE06": 0.0, "DD-r²SCAN": 0.01, "HISS": 0.0, "r²SCAN": 0.03}, "Marcus's_barrier_eV": {"HSE06": 0.01, "DD-r²SCAN": 0.0, "HISS": 0.0, "r²SCAN": 0.0}, "absorbed_light_that_frees_the_carrier_eV": {"HSE06": 1.13, "HISS": 1.41}, "direct_multiphonon_cross_section_at_300_K_cm²": {"HSE06": 4.7e-14, "DD-r²SCAN": 3.4e-14, "HISS": 4.9e-14, "r²SCAN": 6.5e-15}, "its_range_among_the_hybrids_in_decades": 0.2, "in_HSE06": {"coupling_eV_per_u½Å": 0.009, "coupling_taken_at": "v_As(-1)", "Sommerfeld_factor_at_300_K": 1.0, "coefficient_at_300_K_cm³_per_s": 2.2e-06, "cross_section_cm²": {"150 K": 9.3e-14, "450 K": 3.1e-14}, "its_activation_energy_near_300_K_eV": -0.03}}, "hole_capture": {"reaction": "v_As(-1) + h⁺ → v_As(0)", "centre": "attractive", "energy_released_eV": {"HSE06": 0.65, "DD-r²SCAN": 0.72, "HISS": 0.97, "r²SCAN": 0.48}, "barrier_rests_on_an_extended_curve_in": "HSE06, DD-r²SCAN, HISS and r²SCAN", "barrier_on_the_curves_eV": {"HSE06": 0.2, "DD-r²SCAN": 0.13, "HISS": "0.1 to 0.3, by where the extension begins", "r²SCAN": 0.03}, "Marcus's_barrier_eV": {"HSE06": 0.0, "DD-r²SCAN": 0.01, "HISS": 0.03, "r²SCAN": 0.0}, "emitted_light_eV": {"HSE06": 0.22, "HISS": 0.31}, "its_width_at_0_K_eV": {"HSE06": 0.09, "HISS": 0.1}, "absorbed_light_that_frees_the_carrier_eV": {"HISS": 1.69}, "doubts_on_the_cross_section": "An attractive centre often captures much faster through its hydrogen-like states. A value over 7.3e-14 cm² passes what s-wave scattering allows at 300 K, so it only shows that the capture is very fast.", "direct_multiphonon_cross_section_at_300_K_cm²": {"HSE06": 1.4e-15, "DD-r²SCAN": 5.3e-15, "r²SCAN": 1.2e-13}, "its_range_among_the_hybrids_in_decades": 0.6, "in_HSE06": {"coupling_eV_per_u½Å": 0.0063, "coupling_taken_at": "v_As(0)", "Sommerfeld_factor_at_300_K": 4.5, "coefficient_at_300_K_cm³_per_s": 2.1e-08, "cross_section_cm²": {"150 K": 4e-16, "450 K": 3e-15}, "its_activation_energy_near_300_K_eV": 0.05}}, "agreement_between_methods": {"the_level_lies": {"in the gap's lower half": "HSE06 and r²SCAN", "in the gap's upper half": "DD-r²SCAN and HISS"}, "the_lower_barrier_on_the_curves_is": {"the electron's": "HSE06 and DD-r²SCAN", "neither, within 0.05 eV or both too high": "r²SCAN"}, "the_electron's_capture_is": {"not inverted": "HSE06, DD-r²SCAN and r²SCAN", "inverted": "HISS"}, "the_hole's_capture_is": {"inverted": "HSE06, DD-r²SCAN, HISS and r²SCAN"}, "range_of_λ_among_the_hybrids_as_percent_of_its_mean": 21}, "atoms_in_HSE06": {"orbital_that_takes_the_carrier": "By Löwdin's projections at x = 0.5 and one k-point, which can make like atoms differ, it has 24% on Ga3 (mostly p), 11% on Ga4 (mostly p), 6% on Ga1 (mostly p) and 6% on Ga2 (mostly p), and 9% on the half of the atoms that is furthest from the defect.", "bonds_and_near_distances_that_change_most_Å_from_0_to_-1": ["Ga3–Ga4 4.165 → 2.781", "Ga2–Ga4 4.050 → 3.596", "Ga1–Ga4 4.050 → 3.596", "As2–Ga4 2.410 → 2.708", "Ga3–As1 2.492 → 2.694", "Ga2–Ga1 2.882 → 2.798", "As4–Ga4 2.402 → 2.485", "As3–Ga4 2.402 → 2.485", "Ga3–Ga1 3.567 → 3.623"], "shortest_distances_between_a_vacancy's_neighbours_Å": ["Ga–Ga 2.88 → 2.80 (4.01 in the perfect crystal)", "Ga–Ga 4.17 → 2.78 (4.01 in the perfect crystal)", "Ga–Ga 3.57 → 3.62 (4.01 in the perfect crystal)", "Ga–Ga 3.57 → 3.62 (4.01 in the perfect crystal)", "Ga–Ga 4.05 → 3.60 (4.01 in the perfect crystal)", "Ga–Ga 4.05 → 3.60 (4.01 in the perfect crystal)"], "columns": "atom | place at x = 0, in Å from the defect's middle | move to x = 1, in Å | moments at x = 0 and 1, in μB | Bader charges likewise", "nearest_atoms": ["Ga1 | -1.01 1.36 1.02 | 0.01 0.14 -0.04 | 0.05 0.00 | 0.55 0.56", "Ga2 | 1.02 1.36 -1.02 | -0.04 0.14 0.01 | 0.05 0.00 | 0.55 0.56", "Ga3 | 1.31 -1.32 1.31 | -0.32 -0.20 -0.32 | 0.35 0.00 | 0.52 0.56", "Ga4 | -1.62 -1.64 -1.62 | 0.65 0.13 0.65 | 0.01 0.00 | 0.74 0.57", "As1 | 2.81 -0.02 2.81 | -0.20 -0.07 -0.20 | 0.05 0.00 | -0.81 -0.79", "As2 | -2.85 0.04 -2.85 | 0.24 -0.13 0.24 | 0.00 0.00 | -0.81 -0.79", "As3 | 0.04 -2.87 -2.85 | -0.01 0.00 0.04 | 0.00 0.00 | -0.80 -0.81", "As4 | -2.85 -2.87 0.04 | 0.04 0.00 -0.01 | 0.00 0.00 | -0.80 -0.81"]}, "curves_in_HSE06": {"columns": "x | Q in u½Å | the cell's energy in eV above its own minimum, of v_As(0) | of v_As(-1). Brackets mark a point that the curve leaves out, as one charge's electrons are changing their state there or before it, and a dash one that wasn't obtained.", "points": ["-1.23 | -13.27 | 2.578 | (3.457)", "-0.92 | -9.88 | 1.400 | (2.357)", "-0.63 | -6.83 | 0.635 | 1.548", "-0.32 | -3.48 | 0.148 | 0.982", "0.00 | 0.00 | 0.000 | 0.686", "0.12 | 1.35 | 0.016 | 0.604", "0.25 | 2.69 | 0.055 | 0.519", "0.38 | 4.04 | 0.106 | 0.425", "0.50 | 5.38 | 0.159 | 0.323", "0.62 | 6.73 | 0.213 | 0.216", "0.75 | 8.07 | 0.269 | 0.114", "0.88 | 9.42 | 0.333 | 0.034", "1.00 | 10.77 | 0.415 | 0.000", "1.27 | 13.66 | (0.838) | 0.284", "1.37 | 14.76 | (1.222) | 0.646", "1.50 | 16.14 | (2.068) | 1.475", "1.61 | 17.31 | – | 2.692"]}, "host_crystal": {"primitive_cell_Å": ["2.8340 -2.8341 0.0000", "-2.8340 0.0000 -2.8340", "2.8340 2.8341 0.0000"], "supercell_matrix": [[3, 6, 3], [3, 0, 3], [3, 0, -3]], "nearest_image_Å": 17, "means_over_directions_in_r²SCAN": {"optical_permittivity": 11.67, "static_permittivity": 13.6, "mean_longitudinal_optical_phonon_meV": 36}, "masses_of_one_band_and_valley_in_HSE06": {"electron": {"density_of_states": 0.061, "harmonic_mean": 0.061}, "hole": {"density_of_states": 0.58, "harmonic_mean": 0.13}}}, "notes_on_the_results": {"notes_with_values_in_HSE06_unless_they_name_another_method": ["v_As(0) is never the lowest charge (a negative U), by at least 0.13 eV: +1 and -1 are equal at 0.78 eV from the valence band's edge.", "In HSE06, DD-r²SCAN, HISS and r²SCAN an atom moves by over 0.6 Å, so one straight vibration describes the change only roughly.", "In this host bonds that should be equal can come out slightly unequal. "]}, "run_times": ["HSE06 relaxation and search for lower electronic states in our DFT code, 3 runs (215 atoms): 20 to 40 s each on one H200.", "HSE06 in our DFT code: both charges' relaxations, the points of both curves, and the searches for lower electronic states (215 atoms): 269 s on one H200.", "HSE06 relaxation of the perfect supercell, and band edges in the primitive cell, in our DFT code (216 atoms): 13 s on one H200.", "HSE06 electron–phonon couplings with the band edges in our DFT code (215 atoms): 154 s on one H200.", "DD-r²SCAN in our DFT code: both charges' relaxations, the points of both curves, and the searches for lower electronic states (215 atoms): 413 s on one H200.", "DD-r²SCAN relaxation of the perfect supercell, and band edges in the primitive cell, in our DFT code (216 atoms): 17 s on one H100.", "HISS in our DFT code: both charges' relaxations, the points of both curves, and the searches for lower electronic states (215 atoms): 288 s on one H200.", "HISS relaxation of the perfect supercell, and band edges in the primitive cell, in our DFT code (216 atoms): 24 s on one H100.", "r²SCAN in our DFT code: both charges' relaxations, the points of both curves, and the searches for lower electronic states (215 atoms): 2,306 s on 32 vCPUs (Intel Xeon).", "r²SCAN relaxation of the perfect supercell, and band edges in the primitive cell, in our DFT code (216 atoms): 34 s on 32 vCPUs (AMD EPYC)."]}